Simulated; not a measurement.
{"formula": "IrPd2Sb6", "space_group": "P-31m", "property": "plasma frequency and Fermi velocity", "method": {"name": "r²SCAN", "program": "The DFT code and BoltzTraP2 26.3.1", "known_error": "In our tests on 28 metals, its plasma frequencies missed the measured ones by 13% in the median and were mostly too high, most of all in the magnets Fe and FeSn, at 1.7 and 2.6 times the measured."}, "notes": ["BoltzTraP2 interpolated the bands from 880 irreducible k-points. The sums over the Fermi surface are at 300 K, without spin–orbit coupling. The plasma frequency is Drude's, unscreened. All electrons are taken to have one mean free path λ, which isn't calculated. Correlations that make electrons heavier are left out."], "values": {"plasma_frequency_eV": 3.51, "rms_fermi_velocity_1e5_m_per_s": 5.32, "resistivity_times_mean_free_path_1e-16_ohm_m2": 22.1, "lowest_plasma_frequency_eV": 3.28, "highest_plasma_frequency_eV": 3.94, "resistivity_times_mean_free_path_along_best_axis_1e-16_ohm_m2": 18.4, "resistivity_times_mean_free_path_along_worst_axis_1e-16_ohm_m2": 24.7}, "structure": {"cell": {"a": 6.831, "c": 5.235}, "sites": [["Ir", "1a", 0, 0, 0], ["Pd", "2d", "1/3", "2/3", 0.5], ["Sb", "6k", 0.352, 0, 0.2205]], "relaxed_in": "r²SCAN", "starting_structure": "a calculated one from the Alexandria database"}, "ground_state": {"method": "r²SCAN", "program": "dft", "energy_above_hull_meV_per_atom": 107, "magnetic_order": "none"}, "notes_on_the_results": {"notes": ["The plasma frequency is 3.28 eV in the ab plane and 3.94 along c, with a root mean square of 3.51. On their own k-mesh, these sums have 0.39 states per eV and atom at the Fermi level.", "The resistivity times λ is 24.7 × 10⁻¹⁶ Ω m² in the ab plane and 18.4 along c, with a harmonic mean of 22.1."]}, "run_times": {"this_property": ["r²SCAN single point with band energies (9 atoms, 288 k-points, bands at 56 k-points): 34 s on 4 vCPUs (Intel Xeon).", "r²SCAN single point with band energies, 6 runs (9 atoms, 288 k-points): from 8 s (bands at 368 k-points) to 36 s (bands at 320 k-points) on 16 vCPUs, summing to 2.0 min.", "BoltzTraP2, band interpolation and Boltzmann transport, 4 runs (9 atoms, 4 bands): from 5 s (146 irreducible k-points) to 10 s (880 irreducible k-points) on 4 vCPUs (AMD EPYC), summing to 27 s.", "Together these used 36 vCPU-minutes."]}}